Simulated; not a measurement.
{"subject": "Segregation of W to the coincidence interface of Cu(111) with Si-terminated 3C-SiC(111)", "series": ["Guests at the coincidence interface of Cu(111) with Si-terminated 3C-SiC(111), in which the guest changes", "W at the interfaces of Cu (fcc), in which the other material or the faces that meet changes"], "method": "Plane-wave PAW r²SCAN, at a cutoff of 450 eV, with no spin–orbit coupling, zero-point energy or entropy. The periodic cell has 163 sites and one guest for every 0.72 nm² of the interface, 9.1 Å from its images. Its size is fixed, and its second interface, whose atoms are held, is 14.4 Å away across the Cu. The learned potential PET-MAD proposed forms at the interface from 25 starts. r²SCAN relaxed 6 of those forms, mostly the likeliest to be lowest. The perfect crystal, in a cell of 108 sites, was searched likewise. The starts had the guest both on sites and in holes, and an atom that it replaces goes to the perfect crystal. A guest beside a vacancy wasn't tried, and a large one may lie lower there. Nor was it tried on the sites of the SiC or inside that, where it may lie lower. Relaxations ran to 0.015 eV/Å, looser than the program's default, on 6 k-points with a Gaussian smearing of 0.25 eV. Each energy is a single point on 34 k-points, at a smearing of 0.15 eV, with a search for lower electronic states, extrapolated to no smearing. In those the program solves a few k-points and interpolates to the rest, which isn't its default, and the search's trials take a coarser mesh. The other cells' meshes are about as dense. The other methods are such single points on r²SCAN's lowest structures, scaled to their own volume of Cu: PBEsol (390 eV, lengths × 0.9964) and RPBE (390 eV, lengths × 1.0269). Neighbours are an element's atoms up to 1.25 times as far as its nearest. A segregation energy is a form's energy less that of the guest's lowest form in the perfect crystal, so a negative one means that the interface binds it. Whether the guest would dissolve or precipitate isn't tested.", "known_errors": "In our tests on 6 cases at interfaces, twice the area moved the lowest segregation energy by 0.04 eV on average (8% of the mean size, and at most 0.11 eV), and the change in the work of separation by 0.07 eV on average (8% of the mean size, and at most 0.18 eV). Harder searches on other potentials found a form over 0.05 eV lower, in the bulk or at the interface, in none of 20 random cases, and on the faces in 4 of 20. None of those tests had a compound wire or SiO2. ", "lab_check": "Too few measurements could be compared to pass or fail our segregation energies at interfaces. Against the only one, a loosely measured enthalpy at Al's interface with Al₂O₃, r²SCAN bound the guest too weakly, by 57% of the measured size.", "clean_interface": {"method": "r²SCAN", "surface_cells_of_wire_and_partner": [13, 9], "angle_between_their_shortest_lattice_vectors_deg": 13.9, "wire_strain_percent": 0, "partner_principal_strains_percent": [-1.4, -1.4], "wire_thickness_A": 14.4, "partner_thickness_A": 10.3, "wire_atoms_in_a_full_layer": 13, "wire_atoms_added_at_the_interface": 0, "wires_outer_layers": [{"atoms": 13, "spacing_from_the_partners_first_layer_A": 2.2}], "pairs_across_the_interface": {"Cu-C": {"shortest_A": 2.81}, "Cu-Si": {"shortest_A": 2.33, "within_2.92_A": {"pairs_per_nm2": 26.4, "mean_A": 2.55}}}, "work_of_separation_J_m2": 3.3, "work_of_parting_one_layer_within_the_wire_J_m2": 2.95, "found_by": "learned potentials' searches over translations and the number of the wire's atoms, with the lowest forms relaxed in r²SCAN. The orientation and termination were chosen, and the interface was kept sharp."}, "in_the_perfect_crystal": [{"form": "in place of Cu", "r²SCAN": {"site_without_the_guest": {"neighbours": "12 Cu at a mean 2.53 Å", "Voronoi_volume_A3": 11.4}, "guest_to_neighbours_A": {"Cu": [2.57, 2.57, 2.57, 2.57, 2.57, 2.57, 2.57, 2.57, 2.57, 2.57, 2.57, 2.57]}, "guest_Voronoi_volume_A3": 12.0, "largest_move_of_the_host_A": 0.04, "guest_Bader_charge_e": 0.57, "guest_Hirshfeld_moment_muB": 0.0}, "PBEsol": {"guest_Hirshfeld_moment_muB": 0.0}, "RPBE": {"guest_Hirshfeld_moment_muB": 0.0}}], "at_the_interface": [{"form": "in place of Cu, 1.0 Å from the plane", "such_places_per_nm2": 4.17, "r²SCAN": {"site_without_the_guest": {"neighbours": "9 Cu at a mean 2.56 Å, 3 Si at a mean 2.78 Å and 1 C at a mean 2.81 Å", "Voronoi_volume_A3": 12.4}, "guest_off_that_site_A": 0.38, "guest_to_neighbours_A": {"C": [2.48], "Cu": [2.55, 2.56, 2.58, 2.61, 2.61, 2.64, 2.72, 2.72, 2.77], "Si": [2.59, 2.61, 2.69]}, "guest_Voronoi_volume_A3": 12.7, "largest_move_of_the_host_A": 0.31, "guest_Bader_charge_e": 0.53, "guest_Hirshfeld_moment_muB": 0.0, "segregation_energy_eV": -1.16}, "PBEsol": {"guest_Hirshfeld_moment_muB": 0.0}, "RPBE": {"guest_Hirshfeld_moment_muB": 0.0}}, {"form": "in place of Cu, 0.8 Å from the plane", "such_places_per_nm2": 4.17, "r²SCAN": {"site_without_the_guest": {"neighbours": "1 Si at a mean 2.38 Å, 9 Cu at a mean 2.53 Å and 3 C at a mean 3.47 Å", "Voronoi_volume_A3": 12.3}, "guest_off_that_site_A": 0.71, "guest_to_neighbours_A": {"Cu": [2.5, 2.54, 2.6, 2.61, 2.63, 2.67, 2.71, 2.76, 2.77], "C": [2.5], "Si": [2.51, 2.69, 2.75]}, "guest_Voronoi_volume_A3": 12.7, "largest_move_of_the_host_A": 0.62, "guest_Bader_charge_e": 0.52, "guest_Hirshfeld_moment_muB": 0.0, "segregation_energy_eV": -0.82}}, {"form": "in place of Cu, 3.2 Å from the plane", "such_places_per_nm2": 1.39, "r²SCAN": {"site_without_the_guest": {"neighbours": "12 Cu at a mean 2.53 Å", "Voronoi_volume_A3": 11.5}, "guest_to_neighbours_A": {"Cu": [2.56, 2.56, 2.56, 2.57, 2.57, 2.57, 2.57, 2.57, 2.57, 2.59, 2.59, 2.59]}, "guest_Voronoi_volume_A3": 12.0, "largest_move_of_the_host_A": 0.05, "guest_Bader_charge_e": 0.57, "guest_Hirshfeld_moment_muB": 0.0, "segregation_energy_eV": -0.3}}, {"form": "in place of Cu, 3.2 Å from the plane (the tightest site)", "such_places_per_nm2": 4.17, "r²SCAN": {"site_without_the_guest": {"neighbours": "12 Cu at a mean 2.53 Å", "Voronoi_volume_A3": 11.4}, "guest_to_neighbours_A": {"Cu": [2.54, 2.55, 2.56, 2.56, 2.56, 2.57, 2.57, 2.57, 2.58, 2.58, 2.59, 2.6]}, "guest_Voronoi_volume_A3": 12.0, "largest_move_of_the_host_A": 0.08, "guest_Bader_charge_e": 0.56, "guest_Hirshfeld_moment_muB": 0.0, "segregation_energy_eV": -0.29}}, {"form": "in place of Cu, 3.2 Å from the plane", "such_places_per_nm2": 4.17, "r²SCAN": {"site_without_the_guest": {"neighbours": "12 Cu at a mean 2.54 Å", "Voronoi_volume_A3": 11.6}, "guest_to_neighbours_A": {"Cu": [2.55, 2.55, 2.55, 2.56, 2.56, 2.56, 2.58, 2.59, 2.59, 2.6, 2.62, 2.63]}, "guest_Voronoi_volume_A3": 12.1, "largest_move_of_the_host_A": 0.09, "guest_Bader_charge_e": 0.57, "guest_Hirshfeld_moment_muB": 0.0, "segregation_energy_eV": -0.15}}], "lowest_form": {"segregation_energy_eV": {"r²SCAN": -1.16, "PBEsol": -1.13, "RPBE": -1.05}, "agreement": "The methods agree on the sign. In r²SCAN, PBEsol and RPBE the interface binds the guest. They span 0.11 eV, or 9% of the largest."}, "cohesion": {"method": "The cell is parted between its two materials by 13 Å of vacuum, with a dipole correction, and relaxed. The change in the work of separation is the guest's energy on the faces less that in its lowest form at the interface (Rice and Wang's measure), so a positive one strengthens it and a negative one embrittles it. This is ideal brittle parting, with no plasticity, and it matters only as far as the guest gathers there. r²SCAN relaxed 3 of the potential's forms on the faces. The two materials stay joined at the cell's second interface.", "lab_check": "This sort missed its lab check, of the sign of a guest's effect on adhesion. With the guest in the lowest form that counted on either face, r²SCAN (in some cases r²SCAN+rVV10) had the right sign in 12 of 13 cases where it lowers a measured adhesion, and in 6 of 11 where it raises one (3 of 11 before we found values on oxides' faces unsound, and stopped counting them). With the guest kept on the wire's face those were 9 of 13 and 9 of 11. Most of the measurements are loose, and a bare face can be far more reactive than a real one.", "doubts": ["Some of these results are doubtful; see the notes after them."], "with_the_guest_on_the_face_of_the_wire": {"form": "in place of Cu, 1.9 Å beneath the outermost plane of the face of Cu", "r²SCAN": {"site_without_the_guest": {"neighbours": "12 Cu at a mean 2.52 Å", "Voronoi_volume_A3": 11.4}, "guest_to_neighbours_A": {"Cu": [2.53, 2.53, 2.53, 2.56, 2.56, 2.56, 2.57, 2.57, 2.57, 2.62, 2.62, 2.63]}, "guest_Voronoi_volume_A3": 12.0, "largest_move_of_the_host_A": 0.13, "guest_Bader_charge_e": 0.62, "guest_Hirshfeld_moment_muB": 0.0, "change_in_work_function_eV": -0.04, "segregation_energy_eV": -0.19}, "PBEsol": {"guest_Hirshfeld_moment_muB": 0.0}, "RPBE": {"guest_Hirshfeld_moment_muB": 0.0}, "change_in_work_of_separation_eV_per_guest": {"r²SCAN": 0.97, "PBEsol": 0.94, "RPBE": 0.9}, "at_this_coverage": {"r²SCAN": {"J_m2": 0.22, "percent_of_the_clean_work": 6.5}}, "agreement": "The methods agree on the sign. In r²SCAN, PBEsol and RPBE it raises the work of separation of the interface. They span 0.07 eV, or 7% of the largest."}, "with_the_guest_on_the_face_of_the_other_material": {"form": "added, 1.8 Å beyond the outermost plane of the face of SiC", "r²SCAN": {"guest_to_neighbours_A": {"Si": [2.45, 2.46, 2.46], "C": [2.47]}, "largest_move_of_the_host_A": 0.1, "guest_Bader_charge_e": 0.09, "guest_Hirshfeld_moment_muB": 2.4, "change_in_work_function_eV": -0.54, "segregation_energy_eV": 0.15}, "PBEsol": {"guest_Hirshfeld_moment_muB": 1.97}, "RPBE": {"guest_Hirshfeld_moment_muB": 2.45}, "change_in_work_of_separation_eV_per_guest": {"r²SCAN": 1.31, "PBEsol": 1.58, "RPBE": 1.23}, "at_this_coverage": {"r²SCAN": {"J_m2": 0.29, "percent_of_the_clean_work": 8.8}}, "agreement": "The methods agree on the sign. In r²SCAN, PBEsol and RPBE it raises the work of this parting, which isn't the easiest. They span 0.35 eV, or 22% of the largest."}, "notes_on_the_results": {"doubts": ["In r²SCAN, PBEsol and RPBE, on the faces, the cell without the guest is magnetic, and the guest can change its moments.", "The clean Cu parts more easily within itself, so this isn't where the joint would break, and its own atoms may also gain by staying on the other face."]}}, "structure": {"about": "The lowest form at the interface, relaxed in r²SCAN, in Å, from the guest outwards. The interface is normal to z.", "cell": [[8.849, 2.189, 0.0], [-6.32, 6.568, 0.0], [0.0, 0.0, 24.691]], "atoms": "W 0.00 0.00 0.00; C 0.10 -0.06 2.48; Cu 2.53 -0.02 -0.32; Cu -1.37 -2.14 -0.34; Cu 1.23 -2.25 -0.26; Si -0.32 1.69 1.94; Cu 1.28 2.26 -0.22; Si -1.19 -1.30 1.92; Cu -1.28 2.26 -0.26; Cu -2.63 0.08 -0.27; Si 1.81 -0.56 1.91; Cu 1.18 0.78 -2.32; Cu -0.06 -1.39 -2.33; Cu -1.32 0.77 -2.31; Cu 2.46 -1.42 -2.39; Cu -0.07 2.97 -2.38; Cu -2.61 -1.39 -2.41; Si -3.26 0.92 1.92; C -2.00 2.14 2.59; C -2.85 -0.79 2.58; C 0.97 2.87 2.58; C -0.72 -2.98 2.58; Si 2.65 2.38 1.91; C 3.06 0.67 2.57; Si 0.96 -3.48 1.90; C 2.22 -2.26 2.57; Cu 3.79 -2.20 -0.38; Cu -3.83 2.20 -0.27; Si 0.12 -0.07 4.44; Cu 1.20 -3.60 -2.38; Cu 3.70 0.79 -2.42; Cu -1.33 -3.58 -2.41; Cu 2.44 2.98 -2.38; Cu -2.60 2.94 -2.40; Cu -3.88 0.77 -2.38; Cu 1.15 -0.65 -4.43; Cu -0.12 1.52 -4.43; Cu -1.37 -0.65 -4.44; Cu 4.99 0.05 -0.41; Si 4.74 0.18 1.91; Si 3.92 -2.74 1.91; Cu -5.14 0.03 -0.31; Cu -0.10 -2.83 -4.44; Cu 2.40 1.54 -4.44; C -1.56 0.42 5.08; Si -1.99 2.13 4.48; Si -2.84 -0.80 4.46; Cu -2.64 1.52 -4.44; C 1.38 1.14 5.07; Si 0.97 2.86 4.47; C 0.55 -1.76 5.07; Si -0.72 -2.99 4.47; Si 3.07 0.66 4.46; Si 2.23 -2.26 4.46; Cu 4.99 -1.41 -2.44; C -4.94 1.40 2.59; Cu 2.42 -2.85 -4.44; Cu 3.67 -0.66 -4.46; Cu -2.63 -2.83 -4.47; Cu 1.14 3.73 -4.44; Cu -1.37 3.71 -4.46; Cu -3.91 -0.66 -4.45; C 5.18 -1.52 2.57; C -0.72 3.34 5.10; C -2.40 -2.50 5.09; C 3.50 -1.04 5.09; Cu -0.15 0.10 -6.51; Cu 6.31 -2.12 -0.37; Cu -6.36 2.26 -0.28; Si -4.93 1.39 4.48; C -3.67 2.61 5.10; C -4.52 -0.31 5.09; Cu 2.37 0.10 -6.51; Cu 1.12 -2.09 -6.51; Cu -1.41 -2.08 -6.52; Cu 1.10 2.29 -6.51; Cu -5.18 1.54 -4.44; Si 5.18 -1.53 4.46; Cu -1.42 2.28 -6.51; Cu -2.69 0.09 -6.51; Si -1.55 0.41 6.98; Si 1.40 1.14 6.98; Si 0.56 -1.77 6.99; Si 6.87 -2.00 1.91; Cu 3.64 -2.10 -6.51; Si -0.71 3.33 6.99; C -0.29 1.63 7.60; Si -2.39 -2.51 6.98; C -1.13 -1.30 7.61; C 1.83 -0.56 7.61; Si 3.51 -1.05 6.98; Cu -3.95 2.28 -6.51; Cu 4.90 0.10 -6.51; Si -3.66 2.60 7.00; Si -4.50 -0.32 6.98; C -3.24 0.89 7.61; Cu -5.22 0.10 -6.50; C 2.67 2.36 7.61; C 0.98 -3.48 7.63; C -6.62 1.88 5.11; Cu 1.07 0.85 -8.56; Cu -0.18 -1.34 -8.58; Cu -1.46 0.84 -8.56; C 4.77 0.17 7.60; Cu 2.34 -1.35 -8.58; C 3.92 -2.75 7.61; Cu -0.20 3.04 -8.56; Cu -2.72 -1.34 -8.57; Cu 6.17 -2.09 -6.51; Cu 3.59 0.85 -8.57; Cu 1.07 -3.53 -8.58; Cu -1.46 -3.52 -8.58; Cu 2.33 3.04 -8.57; Cu -6.48 2.29 -6.51; Cu -2.73 3.03 -8.57; Cu -4.00 0.85 -8.57; Si -0.27 1.62 9.52; Si -1.11 -1.30 9.52; Si 1.84 -0.56 9.52; Si -6.61 1.88 7.00; Cu 4.86 -1.34 -8.58; C 0.16 -0.08 10.08; Si -3.22 0.88 9.52; Si 2.67 2.36 9.52; Si 0.99 -3.49 9.54; C 6.87 -2.02 7.62; C -1.96 2.10 10.08; C 0.99 2.84 10.08; C -2.80 -0.83 10.13; C -0.70 -3.01 10.15; C 3.11 0.66 10.13; Si 4.78 0.16 9.50; C 2.25 -2.27 10.15; Si 3.94 -2.77 9.52; Cu 1.06 -0.59 -10.64; Cu -0.24 1.60 -10.62; Cu -1.48 -0.59 -10.63; Cu 2.28 1.61 -10.63; Cu -0.22 -2.76 -10.66; Cu -2.78 1.57 -10.63; Cu 3.57 -0.60 -10.64; Cu 2.30 -2.80 -10.66; Cu -2.76 -2.76 -10.64; Cu 1.02 3.82 -10.63; C -4.90 1.38 10.15; Cu -4.04 -0.60 -10.63; C 5.19 -1.54 10.13; Si 6.88 -2.03 9.52; Cu 4.81 -2.80 -10.63; Cu -5.32 1.60 -10.66; Cu -0.18 0.15 12.04; Cu 1.06 -2.02 11.95; Cu -1.50 -2.06 11.96; Cu 2.33 0.25 12.01; Cu 0.95 2.44 12.04; Cu -2.76 0.05 12.01; Cu -1.59 2.27 12.04; Cu 3.47 -2.05 11.96; Cu -4.09 2.28 11.95; Cu 4.78 0.16 11.96; Cu -5.32 0.21 11.96; Cu 5.93 -2.01 12.01; Cu -6.64 2.40 11.95"}, "run_times": ["relaxations with the learned potential PET-MAD, which propose the guest's sites, 3 runs (108 to 163 atoms): 102 to 321 s each on 16 vCPUs (AMD EPYC, Intel Xeon).", "r²SCAN relaxation, 8 runs (108 to 163 atoms): 95 to 446 s each on 8 vCPUs (AMD EPYC, AMD EPYC 9755, Intel Xeon).", "r²SCAN single point, with a search for lower electronic states, in the DFT code (108 atoms): 354 s on 16 vCPUs (AMD EPYC).", "r²SCAN single point, with a search for lower electronic states, in the DFT code, 3 runs (108 to 163 atoms): 29 to 86 s each on one H200.", "PBEsol stresses of the perfect crystal, for its lattice, in the DFT code (1 atoms): 4 s on 16 vCPUs (AMD EPYC).", "PBEsol single point, with a search for lower electronic states, in the DFT code, 2 runs (108 atoms): 428 to 881 s each on 8 vCPUs (AMD EPYC, Intel Xeon).", "RPBE stresses of the perfect crystal, for its lattice, in the DFT code (1 atoms): 5 s on 16 vCPUs (AMD EPYC).", "RPBE single point, with a search for lower electronic states, in the DFT code, 2 runs (108 atoms): 426 to 1,948 s each on 8 vCPUs (AMD EPYC, Intel Xeon).", "r²SCAN relaxation, 10 runs (163 to 164 atoms): 191 to 1,165 s each on 16 vCPUs (AMD EPYC, AMD EPYC 9755, Intel Xeon).", "r²SCAN single point, with a search for lower electronic states, in the DFT code, 8 runs (163 to 164 atoms): 362 to 2,226 s each on 32 vCPUs (AMD EPYC, Intel Xeon).", "PBEsol single point, with a search for lower electronic states, in the DFT code (163 atoms): 498 s on 16 vCPUs (AMD EPYC 9755).", "PBEsol single point, with a search for lower electronic states, in the DFT code, 2 runs (163 atoms): 23 to 76 s each on one H200.", "RPBE single point, with a search for lower electronic states, in the DFT code (163 atoms): 429 s on 16 vCPUs (AMD EPYC).", "RPBE single point, with a search for lower electronic states, in the DFT code, 2 runs (163 atoms): 25 to 63 s each on one H200.", "r²SCAN relaxation (163 atoms): 30 s on one H200.", "r²SCAN relaxation (164 atoms): 21 s on one H100.", "r²SCAN single point, with a search for lower electronic states, in the DFT code (164 atoms): 107 s on one H100.", "PBEsol single point, with a search for lower electronic states, in the DFT code, 3 runs (163 to 164 atoms): 44 to 79 s each on one H100.", "RPBE single point, with a search for lower electronic states, in the DFT code, 3 runs (163 to 164 atoms): 50 to 67 s each on one H100."]}